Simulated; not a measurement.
{"formula": "AcAlSeO6", "space_group": "P312", "property": "band gap", "method": {"name": "HSE06, without phonons or spin–orbit coupling, but for the values that name the coupling", "program": "dft", "known_error": "In our tests on crystals other than halides to which it gave 4 to 6 eV, HSE06 missed 14 measured band gaps by 0.4 eV on average, nearly always too narrow, and 28 edges of absorption by as much, either way."}, "notes": ["HSE06's band edges were sought on its k-mesh, at points where the ground state's bands lie at or near their edges, and where its own levels pointed to a narrower gap. So a place that symmetry doesn't fix is usually taken from those bands, and is only rough.", "The change that spin–orbit coupling makes to the gap is from HSE06 made self-consistent with it.", "Coordinates of k are in the reciprocal axes of the conventional cell."], "structure": {"cell": {"a": 4.936, "c": 5.391}, "sites": [["Al", "1a", 0, 0, 0], ["Ac", "1d", "1/3", "2/3", 0.5], ["Se", "1e", "2/3", "1/3", 0], ["O", "6l", 0.3474, 0.0587, 0.1923]], "relaxed_in": "r²SCAN", "starting_structure": "a calculated one from the Alexandria database"}, "values": {"band_gap_eV": 4.57, "gap_type": "indirect", "valence_top_at": "near k = (0.22, 0.05, 0.03)", "conduction_bottom_at": "Γ", "least_direct_gap_eV": 4.82, "least_direct_gap_at": "Γ", "band_gap_with_spin_orbit_eV": 4.5, "least_direct_gap_with_spin_orbit_eV": 4.72}, "ground_state": {"method": "r²SCAN", "program": "dft", "energy_above_hull_meV_per_atom": 48, "band_gap_eV": 3.35, "band_gap_with_spin_orbit_eV": 3.28, "magnetic_order": "none"}, "run_times": {"this_property": ["HSE06 single point with band energies, 2 runs (9 atoms, bands at 1 k-point): 14 s (48 k-points) and 17 s (4×4×4 k-mesh) on 16 vCPUs (Intel Xeon).", "HSE06+SOC single point with band energies (9 atoms, 48 k-points, bands at 1 k-point): 1.8 min on 32 vCPUs (Intel Xeon).", "Together these used 67 vCPU-minutes."]}}